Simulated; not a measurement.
{"material": "amorphous Sn₅₁In₄₉ oxide", "family": "amorphous oxide semiconductors", "design": {"base": "Sn", "second": "In", "second_percent": 49, "third": null, "third_percent": 0, "fourth": null, "fourth_percent": 0}, "nominal_atomic_percent": {"In": 17.79, "O": 63.7, "Sn": 18.51}, "method": "One cell of this glass, which learned potentials quenched from the melt and DFT then relaxed. One cell's values scatter about the glass's. Springs kept the hot anions from pairing. So fast a quench leaves more disorder than a real glass has, and the composition may really crystallise or unmix. VASP then calculated the cells in r²SCAN+rVV10 at one k-point, without spin. A cell counts as relaxed if no force is over 0.15 eV/Å. A learned potential proposes how the ions follow a strain or a field, and directions in which it slides are pinned. That can leave one cell's modulus a fifth too high. The moduli are Voigt's averages, an upper bound. Neighbours are counted within 1.32 times the cation's usual distance to its three nearest anions, and their means are over the cations. The mean bond length averages each kind of bond's median. The formation energy is from the elements' crystals and molecules, whose runs had their own cutoff and k-meshes, with no correction. The electrons' responses are plain r²SCAN's. ε∞ is from our DFT code, by perturbation theory on a 3×3×3 mesh, with the cells as VASP had relaxed them. The ions' part of κ is VASP's, with Born charges from a finite field at one k-point. The spectrum is VASP's, of independent electrons on a 3×3×3 mesh, with the empty bands raised by HSE06's shift. Tauc's line is fitted where α is 30,000 to 200,000 per cm, and no gap is given where it ends well below the cells' lowest transitions. The index is at 633 nm, from our DFT code's ε∞, with that spectrum's dispersion.", "check_against_measurements": {"summary": "Against measurements on dense films and bulk glasses of oxides and oxynitrides, this method's mean error, and its root-mean-square error in a change, were: density 1% low and 5% (45 cases); Young's modulus 18% low and 21% (29 cases); index 1% high and 3% (34 cases); dielectric constant κ 3% low and 37% (76 cases); Tauc gap 13% low and 23% (31 cases, and 1 with no value). Over amorphous materials of all sorts, they were 1% high and 2% for 50 bond lengths, and 1% high and 13% for 53 coordination numbers. No formation energy or thermal conductivity was compared. Those cases had ε∞ from VASP's finite field at one k-point, so the index and κ with our DFT code's ε∞ haven't been compared with measurements.", "properties": {"density": {"bar": "met", "least_change_taken_as_resolved": "12%"}, "Young's modulus": {"bar": "missed, with an error in a change of 21% (23% among films), against a bar of 11% and 64% for predicting no change", "least_change_taken_as_resolved": "26%"}, "refractive index": {"bar": "missed, with an error in a change of 4.1% among films, against a bar of 3.5% and 19% for predicting no change", "least_change_taken_as_resolved": "7%"}, "dielectric constant κ": {"bar": "missed, with an error in a change of 37% (45% among films), against a bar of 15% and 90% for predicting no change", "least_change_taken_as_resolved": "57%"}, "mean bond length": {"bar": "missed, with an error in a change of 2.7% among films, against a bar of 2% and 22% for predicting no change", "least_change_taken_as_resolved": "4%"}, "mean coordination number": {"bar": "missed, with an error in a change of 13% (15% among films), against a bar of 10% and 69% for predicting no change", "least_change_taken_as_resolved": "17%"}}}, "atoms_in_the_cell": {"In": 18, "O": 63, "Sn": 18}, "density_g_per_cm3": 6.851, "youngs_modulus_gpa": 100.28, "mean_coordination": 5.722, "mean_bond_length_angstrom": 2.113, "formation_energy_ev_per_atom": -1.767, "static_dielectric_constant": 17.594, "refractive_index": 2.204, "bulk_modulus_gpa": 94.803, "shear_modulus_gpa": 37.879, "electronic_dielectric_constant": 4.526, "hse06_gap_between_levels_at_gamma_ev": 2.061, "failures": [], "structure_from_the_learned_potential": {"cubic_cell_side_angstrom": 10.838, "positions_angstrom": {"In": [[10.141, 6.011, 1.905], [5.664, 3.343, 10.035], [3.548, 8.202, 6.76], [1.539, 8.004, 3.999], [4.875, 7.869, 9.762], [7.969, 5.429, 4.874], [0.063, 1.937, 8.357], [4.141, 10.242, 4.183], [7.937, 0.642, 6.409], [6.198, 6.099, 7.462], [2.283, 10.396, 8.826], [6.431, 8.462, 1.767], [4.473, 5.927, 4.049], [0.819, 4.886, 6.353], [5.256, 0.465, 8.375], [8.0, 0.984, 10.473], [9.172, 10.644, 3.296], [4.226, 0.627, 0.98]], "O": [[2.448, 9.521, 5.464], [0.856, 0.269, 7.448], [7.03, 8.0, 10.062], [9.177, 9.811, 6.959], [2.618, 9.614, 2.795], [10.782, 10.589, 1.804], [1.036, 3.685, 4.492], [2.756, 1.164, 4.851], [4.212, 9.544, 8.643], [7.302, 10.813, 8.577], [2.993, 7.068, 10.528], [5.564, 8.477, 3.601], [4.425, 6.784, 8.079], [0.485, 6.809, 5.522], [3.336, 4.473, 2.766], [4.657, 9.115, 0.679], [4.804, 6.328, 1.83], [6.883, 4.234, 6.478], [3.138, 7.053, 5.05], [1.828, 8.477, 8.035], [5.394, 0.294, 2.641], [3.367, 1.428, 8.64], [7.642, 6.644, 1.602], [1.595, 5.5, 8.371], [7.962, 5.648, 8.454], [9.518, 4.588, 6.15], [3.659, 4.106, 10.529], [6.049, 3.143, 1.413], [6.202, 5.339, 10.523], [1.534, 3.102, 7.275], [10.763, 9.446, 4.74], [2.408, 10.724, 0.126], [9.19, 9.924, 10.152], [10.199, 3.95, 8.875], [8.139, 2.343, 4.264], [8.321, 9.263, 1.94], [9.839, 7.078, 10.695], [6.015, 1.46, 6.726], [8.477, 7.508, 4.996], [7.542, 2.821, 9.308], [8.066, 1.137, 1.792], [8.907, 4.645, 0.605], [7.036, 8.128, 7.322], [3.673, 4.183, 5.407], [10.062, 1.61, 10.392], [9.226, 2.026, 7.12], [0.894, 5.164, 0.655], [4.698, 3.751, 8.065], [6.009, 6.584, 5.454], [5.083, 2.365, 4.221], [10.52, 1.14, 4.404], [6.377, 4.772, 3.672], [1.415, 2.585, 10.187], [0.97, 8.667, 10.672], [10.656, 7.875, 2.486], [2.271, 6.993, 2.232], [2.709, 1.774, 2.05], [7.592, 10.35, 4.698], [9.974, 7.645, 8.148], [5.63, 1.19, 10.405], [9.379, 4.841, 3.401], [5.077, 9.598, 5.978], [10.804, 2.748, 1.898]], "Sn": [[10.514, 3.632, 10.829], [5.207, 3.142, 6.121], [6.623, 1.928, 2.961], [0.901, 7.169, 9.231], [2.634, 8.621, 1.084], [8.043, 6.199, 10.374], [1.11, 0.157, 5.458], [6.362, 5.082, 1.735], [10.064, 3.026, 3.845], [1.037, 1.217, 1.021], [8.282, 9.016, 8.618], [2.773, 3.489, 8.792], [10.006, 8.153, 6.145], [10.012, 8.942, 0.858], [2.948, 5.459, 1.064], [6.688, 8.548, 5.298], [2.898, 2.909, 3.879], [8.504, 3.797, 7.774]]}}, "structure_relaxed_by_dft": {"cubic_cell_side_angstrom": 10.81, "positions_angstrom": {"In": [[10.104, 6.002, 1.902], [5.648, 3.327, 9.999], [3.529, 8.175, 6.755], [1.53, 7.984, 3.992], [4.864, 7.824, 9.748], [7.949, 5.416, 4.86], [0.065, 1.924, 8.349], [4.133, 10.233, 4.182], [7.915, 0.657, 6.36], [6.161, 6.057, 7.449], [2.266, 10.349, 8.82], [6.412, 8.449, 1.769], [4.464, 5.954, 4.014], [0.871, 4.881, 6.327], [5.238, 0.436, 8.332], [7.971, 0.984, 10.441], [9.147, 10.637, 3.284], [4.231, 0.617, 0.969]], "O": [[2.444, 9.499, 5.464], [0.852, 0.256, 7.443], [7.015, 7.986, 10.039], [9.144, 9.791, 6.927], [2.608, 9.601, 2.799], [10.762, 10.569, 1.814], [1.054, 3.698, 4.464], [2.74, 1.169, 4.838], [4.189, 9.493, 8.629], [7.28, 10.786, 8.546], [2.971, 7.046, 10.493], [5.528, 8.434, 3.602], [4.393, 6.746, 8.066], [0.471, 6.779, 5.493], [3.373, 4.464, 2.741], [4.645, 9.099, 0.678], [4.812, 6.338, 1.789], [6.876, 4.213, 6.447], [3.109, 7.02, 5.054], [1.792, 8.441, 8.005], [5.396, 0.28, 2.633], [3.359, 1.412, 8.623], [7.641, 6.636, 1.596], [1.599, 5.475, 8.353], [7.953, 5.63, 8.411], [9.529, 4.515, 6.084], [3.654, 4.095, 10.498], [6.031, 3.138, 1.401], [6.184, 5.336, 10.47], [1.531, 3.074, 7.245], [10.731, 9.426, 4.724], [2.4, 10.702, 0.138], [9.169, 9.902, 10.119], [10.176, 3.949, 8.865], [8.104, 2.329, 4.28], [8.298, 9.254, 1.926], [9.826, 7.056, 10.66], [5.989, 1.456, 6.695], [8.451, 7.485, 4.987], [7.527, 2.818, 9.272], [8.052, 1.157, 1.785], [8.858, 4.625, 0.599], [6.998, 8.095, 7.316], [3.649, 4.183, 5.398], [10.03, 1.597, 10.374], [9.21, 2.006, 7.11], [0.888, 5.148, 0.661], [4.685, 3.749, 8.035], [5.981, 6.565, 5.446], [5.055, 2.359, 4.2], [10.485, 1.153, 4.425], [6.359, 4.76, 3.653], [1.416, 2.582, 10.18], [0.972, 8.656, 10.647], [10.639, 7.862, 2.476], [2.288, 6.975, 2.24], [2.723, 1.78, 2.053], [7.562, 10.315, 4.667], [9.933, 7.611, 8.124], [5.628, 1.174, 10.367], [9.326, 4.825, 3.372], [5.067, 9.589, 5.984], [10.767, 2.743, 1.925]], "Sn": [[10.471, 3.611, 0.01], [5.188, 3.141, 6.097], [6.603, 1.929, 2.951], [0.885, 7.137, 9.218], [2.631, 8.604, 1.087], [8.03, 6.185, 10.327], [1.106, 0.159, 5.458], [6.359, 5.076, 1.717], [10.034, 3.044, 3.893], [1.047, 1.226, 1.045], [8.254, 9.0, 8.588], [2.763, 3.469, 8.768], [9.982, 8.134, 6.129], [9.99, 8.93, 0.857], [2.937, 5.443, 1.052], [6.664, 8.526, 5.296], [2.903, 2.913, 3.861], [8.5, 3.782, 7.741]]}}, "run_times": ["r²SCAN response to a field in our DFT code, 4 runs (99 to 102 atoms): 29 to 30 s each on one H100."]}